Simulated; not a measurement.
{"formula": "Ca2CrTa2O8", "space_group": "P-1", "property": "electric field gradients and quadrupole couplings", "method": {"name": "r²SCAN+U (U = 1 eV on Cr)", "program": "dft", "known_error": "In our tests on 74 crystals, none a known magnet or with a U, 83 quadrupole couplings lay typically 10% from the measured ones, but small ones can be far off, and in four salts with nearly degenerate d orbitals Fe's Mössbauer splittings were mostly 1.6 to 3 times too large."}, "notes": ["The gradients are for atoms at rest. Vzz is the tensor's principal value of largest size. A coupling is the size of eQVzz/h, for the isotope's tabulated quadrupole moment Q (Stone, IAEA, INDC(NDS)-0833, 2021). A site's number counts its element's sites in the structure's order.", "Spin–orbit coupling is left out, which can move the gradients at and beside Ta. In our tests it moved some heavy elements' by next to nothing, and Bi's in Bi₂Se₃ by over half.", "The gradients are those of the magnetic state, whose order, uneven filling of the orbitals or slight distortion can give a site a gradient or an asymmetry that the structure's symmetry forbids. Where it makes a site's atoms differ, the largest is given. An NQR line leaves out the hyperfine field of that order, which would split it.", "The remaining notes are on the crystal's structure and ground state.", "In our tests on oxides, the gap in r²SCAN with a U missed measured ones by 0.5 eV on average, and was about as often too wide as too narrow.", "r²SCAN+U can choose the wrong magnetic order, or give one to a crystal that really has none."], "caution": "Some of these results are doubtful; see the notes after them.", "values": {"sites": {"Ca1": {"Vzz_1e21_V_per_m2": 4.23, "asymmetry": 0.92, "isotope": "43Ca", "quadrupole_coupling_size_MHz": 4.17, "highest_NQR_line_MHz": 0.813}, "Ca2": {"Vzz_1e21_V_per_m2": -4.25, "asymmetry": 0.82, "isotope": "43Ca", "quadrupole_coupling_size_MHz": 4.19, "highest_NQR_line_MHz": 0.833}, "Cr": {"Vzz_1e21_V_per_m2": 2.19, "asymmetry": 0.61, "isotope": "53Cr", "quadrupole_coupling_size_MHz": 7.95, "highest_NQR_line_MHz": 4.21}, "Ta1": {"Vzz_1e21_V_per_m2": -10.4, "asymmetry": 0.75, "isotope": "181Ta", "quadrupole_coupling_size_MHz": 801, "highest_NQR_line_MHz": 161}, "Ta2": {"Vzz_1e21_V_per_m2": -17.3, "asymmetry": 0.55, "isotope": "181Ta", "quadrupole_coupling_size_MHz": 1326, "highest_NQR_line_MHz": 275}, "O1": {"Vzz_1e21_V_per_m2": -2.56, "asymmetry": 0.43, "Vzz_axis": "at 88° to its shortest bond (to Ta)", "isotope": "17O", "quadrupole_coupling_size_MHz": 1.59, "highest_NQR_line_MHz": 0.46}, "O2": {"Vzz_1e21_V_per_m2": 1.8, "asymmetry": 0.97, "Vzz_axis": "at 66° to its shortest bond (to Ta)", "isotope": "17O", "quadrupole_coupling_size_MHz": 1.11, "highest_NQR_line_MHz": 0.295}, "O3": {"Vzz_1e21_V_per_m2": -2.12, "asymmetry": 0.63, "Vzz_axis": "at 85° to its shortest bond (to Ta)", "isotope": "17O", "quadrupole_coupling_size_MHz": 1.31, "highest_NQR_line_MHz": 0.369}, "O4": {"Vzz_1e21_V_per_m2": -1.98, "asymmetry": 0.98, "isotope": "17O", "quadrupole_coupling_size_MHz": 1.23, "highest_NQR_line_MHz": 0.326}, "O5": {"Vzz_1e21_V_per_m2": 1.14, "asymmetry": 0.71, "Vzz_axis": "at 29° to its shortest bond (to Ta)", "isotope": "17O", "quadrupole_coupling_size_MHz": 0.707, "highest_NQR_line_MHz": 0.196}, "O6": {"Vzz_1e21_V_per_m2": -2.3, "asymmetry": 0.86, "Vzz_axis": "at 87° to its shortest bond (to Ta)", "isotope": "17O", "quadrupole_coupling_size_MHz": 1.42, "highest_NQR_line_MHz": 0.386}, "O7": {"Vzz_1e21_V_per_m2": -1.74, "asymmetry": 0.36, "Vzz_axis": "at 70° to its shortest bond (to Ta)", "isotope": "17O", "quadrupole_coupling_size_MHz": 1.08, "highest_NQR_line_MHz": 0.316}, "O8": {"Vzz_1e21_V_per_m2": -2.83, "asymmetry": 0.51, "Vzz_axis": "towards a neighbouring Ca", "isotope": "17O", "quadrupole_coupling_size_MHz": 1.75, "highest_NQR_line_MHz": 0.503}}}, "structure": {"cell": {"a": 5.346, "b": 6.576, "c": 9.759, "alpha": 105.17, "beta": 90.88, "gamma": 92.28}, "sites": [["Ca", "2i", 0.2476, 0.3768, 0.4145], ["Ca", "2i", 0.2517, 0.9473, 0.5812], ["Cr", "2i", 0.2404, 0.1519, 0.008], ["Ta", "2i", 0.2482, 0.7821, 0.2293], ["Ta", "2i", 0.2619, 0.4992, 0.7671], ["O", "2i", 0.0196, 0.2339, 0.6302], ["O", "2i", 0.0661, 0.498, 0.1448], ["O", "2i", 0.0905, 0.9305, 0.1109], ["O", "2i", 0.1678, 0.6347, 0.6242], ["O", "2i", 0.339, 0.0393, 0.3694], ["O", "2i", 0.4124, 0.2688, 0.8548], ["O", "2i", 0.4631, 0.7252, 0.8666], ["O", "2i", 0.4773, 0.6435, 0.3696]], "relaxed_in": "r²SCAN+U (U = 1 eV on Cr)", "starting_structure": "a calculated one from the Materials Project"}, "ground_state": {"method": "r²SCAN+U", "program": "dft", "energy_above_hull_meV_per_atom": 135, "magnetic_order": "antiferromagnetic"}, "notes_on_the_results": {"notes": ["By Löwdin's projections, O1's p orbital along the axis of Vzz holds 1.71 electrons, and the two across it 1.66 each on average; O6's p orbital along the axis of Vzz holds 1.71 electrons, and the two across it 1.66 each on average; O8's p orbital along the axis of Vzz holds 1.71 electrons, and the two across it 1.66 each on average. These counts move charge from anions to cations, so they compare only between sites with like neighbours, and to about 0.03 electron. In our tests an imbalance of under 0.2 electron followed the gradient poorly.", "Where the asymmetry is near 1, Vzz's sign and axis say little.", "The remaining notes are on the crystal's structure and ground state.", "The lowest calculated mixture of competing phases rests on the fitted energy of Cr, with which that metal's compounds are usually off by 0.1 eV for each of its atoms, and seldom by over 0.3. Alloys and other metal-rich compounds of Cr are left out in r²SCAN+U, and one of them might lower the mixture.", "The electrons with a U may settle in several states, and this is the lowest that a search found in this cell."]}, "run_times": {"this_property": ["r²SCAN+U single point with electric field gradients (26 atoms, 144 k-points, spin-polarised): 1.9 min on 16 vCPUs (AMD EPYC).", "r²SCAN+U single point (26 atoms, 144 k-points, spin-polarised): 2.5 min on 16 vCPUs (AMD EPYC).", "Together these used 71 vCPU-minutes."]}}